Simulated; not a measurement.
{"formula": "Ta2WRh9", "space_group": "P4/mmm", "property": "electric field gradients and quadrupole couplings", "method": {"name": "r²SCAN", "program": "dft", "known_error": "In our tests on 74 crystals, 83 quadrupole couplings of various elements lay typically 10% from the measured ones, and within 25% four times in five, though small ones can be far off."}, "notes": ["The gradients are for atoms at rest. Vzz is the tensor's principal value of largest size. A coupling is the size of eQVzz/h, for the isotope's tabulated quadrupole moment Q (Stone, IAEA, INDC(NDS)-0833, 2021). A site's number counts its element's sites in the structure's order.", "Spin–orbit coupling is left out, which can move the gradients at and beside Ta and W. In our tests it moved some heavy elements' by next to nothing, and Bi's in Bi₂Se₃ by over half."], "caution": "Some of these results are doubtful; see the notes after them.", "structure": {"cell": {"a": 3.853, "c": 11.568}, "sites": [["Ta", "2g", 0, 0, 0.3345], ["W", "1a", 0, 0, 0], ["Rh", "1c", 0.5, 0.5, 0], ["Rh", "2e", 0, 0.5, 0.5], ["Rh", "2h", 0.5, 0.5, 0.3316], ["Rh", "4i", 0, 0.5, 0.1625]], "relaxed_in": "r²SCAN", "starting_structure": "a calculated one from the Alexandria database"}, "values": {"sites": {"Ta": {"Vzz_1e21_V_per_m2": 0.42, "asymmetry": 0.0, "Vzz_axis": "along c", "isotope": "181Ta", "quadrupole_coupling_size_MHz": 32.1, "highest_NQR_line_MHz": 6.88}, "W": {"Vzz_1e21_V_per_m2": null}, "Rh1": {"Vzz_1e21_V_per_m2": -2.53, "asymmetry": 0.0}, "Rh2": {"Vzz_1e21_V_per_m2": -3.36, "asymmetry": 0.15}, "Rh3": {"Vzz_1e21_V_per_m2": -3.2, "asymmetry": 0.0}, "Rh4": {"Vzz_1e21_V_per_m2": -2.61, "asymmetry": 0.1}}}, "ground_state": {"method": "r²SCAN", "program": "dft", "energy_above_hull_meV_per_atom": 7, "magnetic_order": "none"}, "notes_on_the_results": {"notes": ["In 10²¹ V/m², Vzz comes out as −0.13 (asymmetry 0.00) at W. That isn't given as a value, since it changes much with the k-points.", "By Löwdin's projections, Ta's d orbitals hold 3.81 electrons, and dxy + dx²−y² − (dxz + dyz)/2 − dz² is 0.00, with z along the axis of Vzz. These counts move charge from anions to cations, so they compare only between sites with like neighbours, and to about 0.03 electron. A positive imbalance makes Vzz more positive, but uneven p orbitals, which aren't counted, often outweigh it.", "At Rh1, Rh2, Rh3 and Rh4, a coarser mesh of k-points may change the gradient by up to a quarter, or by 0.04 × 10²¹ V/m² where it is small."]}, "run_times": {"this_property": ["r²SCAN single point with electric field gradients (12 atoms, 1,152 k-points): 15 s on 16 vCPUs (AMD EPYC).", "r²SCAN single point with electric field gradients (12 atoms, 486 k-points): 37 s on 4 vCPUs (Intel Xeon).", "r²SCAN single point (12 atoms, 486 k-points): 28 s on 4 vCPUs (AMD EPYC).", "Together these used 8.3 vCPU-minutes."]}}